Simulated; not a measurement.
{"title": "On β-ZrF₄(100), one Zr atom takes 1 Me₂amd in exchange for the surface's halide", "sort": "ligand exchange", "process": "A model of a step in thermal atomic layer etching. Materials and reagents are varied systematically, so this pair needn't be a known or workable etch.", "surface": "β-ZrF₄(100). The reacting atom is one of the top Zr atoms, chosen for its low coordination. It starts with 6 F as neighbours, of which 1 F is terminal.", "notation": "Each energy is that of its equation's right side less the left, so it's negative where energy is released. What isn't in square brackets is a gas. Me₂amd is N,N'-dimethylacetamidinate.", "series": [{"series": "On fluorides and fluorinated surfaces, a metal atom takes 1 Me₂amd in exchange for the surface's halide", "what_changes": "the surface", "here": "β-ZrF₄(100)"}, {"series": "On surfaces of ZrF₄, a metal atom takes 1 Me₂amd in exchange for the surface's halide", "what_changes": "the face or the site", "here": "β-ZrF₄(100)"}, {"series": "On β-ZrF₄(100), one Zr atom takes 1 of an anionic ligand in exchange for the surface's halide", "what_changes": "the ligand", "here": "Me₂amd"}, {"series": "On β-ZrF₄(100), one Zr atom takes one Me₂amd after another", "what_changes": "their number", "here": 1}], "method": {"slab": "The slab was cut from the crystal, at r²SCAN+rVV10's lattice, as a stoichiometric and nonpolar one whose ending the learned potential PET-MAD chose. Both its sides were relaxed in r²SCAN+rVV10 before its lowest atoms were held. For this record DFT relaxed all but the 54 held atoms of the slab's 160 (Zr₃₂F₁₂₈), in a periodic cell of 12.59 by 12.59 Å at 75° (1.54 nm²) that is 32.5 Å high.", "dft": "Plane-wave PAW DFT in our DFT code, with a cutoff of 570 eV (around which the plane waves fade out), the Γ point alone, Gaussian smearing of 0.02 eV and a dipole correction. Each gas is one molecule in a box, at the same cutoff. Structures were converged on r²SCAN+rVV10's own forces, to 0.03 eV/Å unless a doubt says otherwise, by our optimiser, in which a learned potential only chooses the next point. Each energy is then a single point with a search for lower electronic states, magnetic ones included. The values in HSE06-D3(BJ), rev-vdW-DF2, RPBE and ωB97M-V are such single points on r²SCAN+rVV10's structures, and not those methods' own minima or saddles. RPBE has no dispersion term, so can put a state that dispersion binds, as it does a large adsorbed molecule, far too high.", "search": "Each changed surface was searched with the potential PET-MAD-S 1.6, learned from r²SCAN without spin, with D3(BJ) added, in 144 to 480 relaxations from random starts, short hot dynamics, ligands placed anew and hops of anions. Only forms in which every ligand is whole and bonded to the reacting atom, and no other metal atom has moved by over 1.6 Å, were counted. Those counts include a deeper search, from new starts and with more moves of anions, for the surface without its Zr atom and 4 F. The vacancy was also searched without the limit on moves, which gained 0.1 eV at most. Molecules' shapes and spins were searched with the learned potential OrbMol-v2. DFT relaxed the lowest one or few of each, and its own lowest is given. A lower form may exist.", "crystal": "The bulk crystal is ZrF₄ in the space group C2/c, relaxed in r²SCAN+rVV10, with a 3×3×4 mesh of k-points."}, "known_errors": ["This sort missed our check against the temperatures at which chlorosilanes and TiCl₄ begin to etch fluoride powders, which tests only an order. Over 17 cases, the energy of an atom's whole removal from one flat face in r²SCAN+rVV10 put 28 of 38 like pairs (74%) in the measured order, where the mark was 75% and chance gives 50%. Those cases rest on seven slabs, and no other ligand or sort of surface was tested.", "A search with twice the effort and another seed led DFT to a form of one of the changed surfaces over 0.1 eV lower in 11 of 46 repeated cases (by up to 1.33 eV). Those repeats were made without any deeper search. On halides, slabs with 1.5 to 2.1 times the atoms changed 12 cases' energies by 0.076 eV on average (2.1% of their mean size), and by at most 0.22. VASP, on the same structures and where it found the same total moments, changed 26 cases' energies by 0.035 eV on average (1.3% of their mean size), and by at most 0.18. A finer k-mesh changed 24 cases' energies by 0.007 eV on average (0.2% of their mean size), and by at most 0.08.", "With two or more ligands on the atom, one search alone can miss a far lower form. ", "Molecules and crystals passed our check of the changes between like cases, against measured or tabulated enthalpies, which include the vibrations that these energies lack. r²SCAN+rVV10's mean errors, with their shares of the enthalpies' mean size, were 0.17 eV (5%) for 19 sublimations of halides, 0.10 eV (9%) for 13 gaseous dimers and adducts, 0.31 eV (33%) for 9 gas reactions that each exchange two to four F for Cl (half of it from InF₃ alone) and 0.33 eV (35%) for 4 reactions that form gaseous acetylacetonates. In the first two groups its values mostly lie above the enthalpies. On r²SCAN+rVV10's structures the four shares were 4, 8, 50 and 52% in HSE06-D3(BJ); 11, 10, 39 and 46% in rev-vdW-DF2; 43, 42, 41 and 53% in RPBE; 4, 5, 35 and 24% in ωB97M-V.", "Energies are electronic ones, extrapolated to no smearing, with no zero-point, thermal or entropy terms and no spin–orbit coupling. They hold for this slab and coverage, and the slab's size wasn't varied for this case.", "These are differences between minima. No barrier was calculated, nor any decomposition of the ligands, and each gas is the one written molecule, though some would condense or form larger ones."], "values": [{"quantity": "energy to take up the last ligand from its acid", "definition": "[the starting surface] + H(Me₂amd) → [the surface with 1 Me₂amd on its Zr atom and 1 F fewer] + HF", "eV": {"r²SCAN+rVV10": -0.33, "HSE06-D3(BJ)": -0.39, "rev-vdW-DF2": -0.18, "RPBE": 0.77, "ωB97M-V": -0.39}, "agreement": "The 4 methods with dispersion agree on the sign, and span 0.21 eV, or 64% of r²SCAN+rVV10's value. RPBE, without dispersion, has the opposite sign to r²SCAN+rVV10."}, {"quantity": "energy for the atom to leave with its ligands", "definition": "[the surface with 1 Me₂amd on its Zr atom and 1 F fewer] → [the surface without its Zr atom and 4 F] + ZrF₃(Me₂amd)", "eV": {"r²SCAN+rVV10": 4.08, "HSE06-D3(BJ)": 3.73, "rev-vdW-DF2": 3.08, "RPBE": 0.44, "ωB97M-V": 4.15}, "agreement": "The 4 methods with dispersion agree on the sign, and span 1.07 eV, or 26% of r²SCAN+rVV10's value. RPBE, without dispersion, has the same sign as r²SCAN+rVV10."}, {"quantity": "energy for the atom to leave as its plain halide", "definition": "[the starting surface] → [the surface without its Zr atom and 4 F] + ZrF₄", "eV": {"r²SCAN+rVV10": 3.45, "HSE06-D3(BJ)": 3.1, "rev-vdW-DF2": 2.56, "RPBE": 0.65, "ωB97M-V": 3.49}, "agreement": "The 4 methods with dispersion agree on the sign, and span 0.93 eV, or 27% of r²SCAN+rVV10's value. RPBE, without dispersion, has the same sign as r²SCAN+rVV10."}, {"quantity": "energy of the whole removal from this site", "definition": "[the starting surface] + H(Me₂amd) → [the surface without its Zr atom and 4 F] + ZrF₃(Me₂amd) + HF", "eV": {"r²SCAN+rVV10": 3.75, "HSE06-D3(BJ)": 3.33, "rev-vdW-DF2": 2.9, "RPBE": 1.21, "ωB97M-V": 3.76}, "agreement": "The 4 methods with dispersion agree on the sign, and span 0.86 eV, or 23% of r²SCAN+rVV10's value. RPBE, without dispersion, has the same sign as r²SCAN+rVV10."}, {"quantity": "energy of the whole removal from the bulk crystal", "definition": "[one Zr atom's share of the bulk crystal] + H(Me₂amd) → ZrF₃(Me₂amd) + HF", "eV": {"r²SCAN+rVV10": 2.89, "HSE06-D3(BJ)": 2.52, "rev-vdW-DF2": 2.23, "RPBE": 0.94, "ωB97M-V": 2.89}, "agreement": "The 4 methods with dispersion agree on the sign, and span 0.66 eV, or 23% of r²SCAN+rVV10's value. RPBE, without dispersion, has the same sign as r²SCAN+rVV10."}], "states": {"about": "All of these are r²SCAN+rVV10's, unless a key names another method. An atom's number is its place in the cell, and a bonded neighbour is any atom within about 1.3 times the sum of the covalent radii. A slab's gap and edges are those of the whole thin slab at its k-points, surface states and underside included, so they aren't the material's own. Where a molecule has no bound empty level, its LUMO is a state of its box. The dipole is the whole cell's, and is positive where its positive end is on top. Numbers differ from state to state. Positions are those of the reacting atom, its ligands and their bonded neighbours, or of the atoms around a vacancy, with the vacuum along +z.", "each": [{"state": "the starting surface", "formula": "Zr₃₂F₁₂₈", "bonded_neighbours_Å": {"Zr25": "F143 1.87, F133 2.02, F110 2.03, F119 2.04, F124 2.05, F116 2.12"}, "bonds_that_tie_it_to_the_surface_Å": {"Zr25": [2.02, 2.03, 2.04, 2.05, 2.12]}, "bader_charges_e": {"Zr25": 2.88}, "gap_eV": {"r²SCAN+rVV10": 5.56, "HSE06-D3(BJ)": 7.06}, "band_edges_from_the_vacuum_eV": {"r²SCAN+rVV10": {"highest_filled": -10.82, "lowest_empty": -5.26}, "HSE06-D3(BJ)": {"highest_filled": -11.98, "lowest_empty": -4.92}}, "dipole_e_Å": 0.01, "positions_Å": "Zr25 15.18 11.83 17.91; F110 17.09 11.22 18.23; F116 15.98 12.85 16.23; F119 13.26 11.81 17.20; F124 15.23 10.32 16.52; F133 14.82 13.74 18.44; F143 14.66 11.03 19.52"}, {"state": "the surface with 1 Me₂amd on its Zr atom and 1 F fewer", "formula": "Zr₃₂C₄H₉N₂F₁₂₇", "other_starts_relaxed_by_dft_lie_higher_by_eV": [0.0, 0.05, 0.49], "bonded_neighbours_Å": {"Zr25": "F132 2.07, F142 2.07, F110 2.08, F123 2.14, F116 2.14, N160 2.15, N164 2.16, C162 2.58"}, "bonds_that_tie_it_to_the_surface_Å": {"Zr25": [2.07, 2.07, 2.08, 2.14, 2.14]}, "ligands'_bonds_to_metal_atoms_Å": ["Me₂amd: N160–Zr25 2.15, C162–Zr25 2.58, N164–Zr25 2.16"], "rise_from_its_starting_place_Å": 0.08, "bader_charges_e": {"Zr25": 2.79, "N160": -1.34, "N164": -1.33, "sum over the ligands": -0.41}, "gap_eV": {"r²SCAN+rVV10": 1.96, "HSE06-D3(BJ)": 2.93}, "band_edges_from_the_vacuum_eV": {"r²SCAN+rVV10": {"highest_filled": -6.16, "lowest_empty": -4.19}, "HSE06-D3(BJ)": {"highest_filled": -6.77, "lowest_empty": -3.84}}, "dipole_e_Å": 0.92, "positions_Å": "Zr25 15.20 11.85 17.99; F110 17.18 11.21 18.02; F116 15.96 12.85 16.26; F123 15.25 10.27 16.55; F132 14.53 13.79 18.26; F142 13.25 11.71 17.30; N160 14.75 10.33 19.45; C161 14.35 8.94 19.54; C162 15.46 10.94 20.40; C163 15.95 10.27 21.63; N164 15.71 12.20 20.06; C165 16.65 13.07 20.75; H166 14.43 8.49 18.55; H167 14.99 8.36 20.20; H168 13.31 8.86 19.88; H169 16.33 10.99 22.35; H170 15.17 9.68 22.09; H171 16.77 9.59 21.36; H172 16.42 13.13 21.82; H173 16.56 14.07 20.34; H174 17.68 12.73 20.63"}, {"state": "H(Me₂amd)", "formula": "C₄H₁₀N₂", "other_starts_relaxed_by_dft_lie_higher_by_eV": [0.05], "bonded_neighbours_Å": {"H1": "N2 1.00"}, "bader_charges_e": {"H1": 0.39, "N6": -1.24}}, {"state": "HF", "formula": "HF", "bonded_neighbours_Å": {"H1": "F2 0.92"}, "bader_charges_e": {"H1": 0.72, "F2": -0.72}}, {"state": "the surface without its Zr atom and 4 F", "formula": "Zr₃₁F₁₂₄", "other_starts_relaxed_by_dft_lie_higher_by_eV": [0.0, 0.06, 0.11, 0.2], "bonded_neighbours_Å": {"F121": "Zr27 1.91", "F129": "Zr24 1.89", "F109": "Zr21 1.89", "Zr24": "F139 1.89, F129 1.89, F114 2.02, F115 2.12, F140 2.15, F120 2.17", "Zr21": "F109 1.89, F137 1.89, F138 2.05, F110 2.08, F112 2.13, F124 2.15", "Zr23": "F144 1.86, F111 2.04, F113 2.07, F116 2.07, F132 2.08, F123 2.09", "Zr26": "F89 2.03, F69 2.04, F120 2.05, F91 2.05, F67 2.09, F131 2.10, F128 2.11", "F116": "Zr23 2.07, Zr7 2.21"}, "gap_eV": {"r²SCAN+rVV10": 5.34, "HSE06-D3(BJ)": 6.87}, "dipole_e_Å": -0.05, "positions_Å": "Zr21 18.72 9.60 18.00; Zr23 11.12 11.19 16.97; Zr24 13.94 15.61 17.89; Zr26 16.74 14.57 15.05; F109 17.22 10.01 19.06; F116 12.07 10.85 15.17; F121 15.20 10.43 16.27; F129 13.27 13.93 18.42"}, {"state": "ZrF₃(Me₂amd)", "formula": "ZrC₄H₉N₂F₃", "bonded_neighbours_Å": {"Zr1": "F3 1.91, F2 1.91, F4 1.93, N9 2.20, N5 2.24, C7 2.67"}, "bader_charges_e": {"Zr1": 2.7, "F2": -0.71, "F3": -0.71, "F4": -0.71, "N5": -1.35, "N9": -1.35}, "homo_lumo_gap_eV": {"r²SCAN+rVV10": 3.97, "HSE06-D3(BJ)": 4.93}, "positions_Å": "Zr1 10.39 9.46 9.30; F2 10.27 10.56 10.86; F3 11.90 9.86 8.19; F4 10.87 7.74 10.04; N5 8.86 10.56 8.09; C6 8.48 11.85 7.56; C7 8.11 9.48 7.91; C8 6.82 9.49 7.16; N9 8.64 8.41 8.49; C10 8.05 7.09 8.47; H11 8.42 11.85 6.47; H12 7.51 12.19 7.95; H13 9.23 12.59 7.85; H14 6.11 10.16 7.65; H15 6.38 8.50 7.08; H16 6.98 9.89 6.15; H17 8.69 6.42 9.03; H18 7.06 7.07 8.94; H19 7.95 6.70 7.45"}, {"state": "ZrF₄", "formula": "ZrF₄", "bonded_neighbours_Å": {"Zr1": "F5 1.90, F3 1.90, F2 1.90, F4 1.90"}, "bader_charges_e": {"Zr1": 2.75, "F5": -0.69}}]}, "run_times": ["r²SCAN+rVV10 relaxation in our DFT code, with the learned potential PET-MAD choosing the steps, 15 runs (155 to 174 atoms): 52 to 431 s each on 16 vCPUs (AMD EPYC, Intel Xeon).", "r²SCAN+rVV10 single point in our DFT code, with a search for lower electronic states, 15 runs (155 to 174 atoms): 105 to 623 s each on 16 vCPUs (AMD EPYC, Intel Xeon).", "search for low forms with the learned potential PET-MAD and D3(BJ), 3 runs (155 to 174 atoms): 2,360 to 3,396 s each on 16 vCPUs (AMD EPYC, Intel Xeon).", "search for low forms with the learned potential PET-MAD and D3(BJ), 3 runs (155 to 160 atoms): 2,904 to 3,748 s each on 32 vCPUs (AMD EPYC).", "rev-vdW-DF2 single point in our DFT code, with a search for lower electronic states, 4 runs (155 to 174 atoms): 51 to 93 s each on 16 vCPUs (AMD EPYC).", "RPBE single point in our DFT code, with a search for lower electronic states, 4 runs (155 to 174 atoms): 42 to 156 s each on 16 vCPUs (AMD EPYC, AMD EPYC 9755).", "HSE06-D3(BJ) single point in our DFT code, with a search for lower electronic states, 2 runs (155 to 160 atoms): 21 to 23 s each on one H200.", "ωB97M-V single point in our DFT code, with a search for lower electronic states (160 atoms): 59 s on one H200.", "HSE06-D3(BJ) single point in our DFT code, with a search for lower electronic states (174 atoms): 1,153 s on 16 vCPUs (Intel Xeon).", "a run of our DFT code that needed more memory (174 atoms): 3,362 s on 16 vCPUs (Intel Xeon).", "ωB97M-V single point in our DFT code, with a search for lower electronic states (174 atoms): 3,187 s on 32 vCPUs (Intel Xeon).", "search for a molecule's low forms with the learned potential OrbMol-v2, 4 runs (2 to 19 atoms): 13 to 80 s each on 8 vCPUs (AMD EPYC, Intel Xeon).", "r²SCAN+rVV10 relaxation of a molecule in our DFT code, with the learned potential OrbMol-v2 choosing the steps, 5 runs (2 to 19 atoms): 12 to 67 s each on 16 vCPUs (AMD EPYC, Intel Xeon).", "r²SCAN+rVV10 single point of a molecule in our DFT code, with a search for lower electronic states, 4 runs (2 to 16 atoms): 32 to 47 s each on 8 vCPUs (AMD EPYC).", "rev-vdW-DF2 single point of a molecule in our DFT code, with a search for lower electronic states, 3 runs (2 to 16 atoms): 18 to 47 s each on 8 vCPUs (AMD EPYC).", "RPBE single point of a molecule in our DFT code, with a search for lower electronic states, 3 runs (2 to 16 atoms): 9 to 29 s each on 8 vCPUs (AMD EPYC).", "HSE06-D3(BJ) single point of a molecule in our DFT code, with a search for lower electronic states, 2 runs (16 to 19 atoms): 27 to 77 s each on 16 vCPUs (AMD EPYC, Intel Xeon).", "ωB97M-V single point of a molecule in our DFT code, with a search for lower electronic states, 2 runs (16 to 19 atoms): 129 to 148 s each on 16 vCPUs (AMD EPYC).", "HSE06-D3(BJ) single point of a molecule in our DFT code, with a search for lower electronic states (2 atoms): 19 s on 8 vCPUs (AMD EPYC).", "ωB97M-V single point of a molecule in our DFT code, with a search for lower electronic states (2 atoms): 66 s on 8 vCPUs (AMD EPYC).", "HSE06-D3(BJ) single point in our DFT code, with a search for lower electronic states (155 atoms): 22 s on one H100.", "ωB97M-V single point in our DFT code, with a search for lower electronic states, 2 runs (155 atoms): 62 to 63 s each on one H100.", "r²SCAN+rVV10 single point of a molecule in our DFT code, with a search for lower electronic states (19 atoms): 190 s on 16 vCPUs (Intel Xeon).", "rev-vdW-DF2 single point of a molecule in our DFT code, with a search for lower electronic states (19 atoms): 95 s on 16 vCPUs (Intel Xeon).", "RPBE single point of a molecule in our DFT code, with a search for lower electronic states (19 atoms): 27 s on 16 vCPUs (Intel Xeon).", "HSE06-D3(BJ) single point of a molecule in our DFT code, with a search for lower electronic states (5 atoms): 12 s on one H200.", "ωB97M-V single point of a molecule in our DFT code, with a search for lower electronic states (5 atoms): 14 s on one H200.", "r²SCAN+rVV10 single point of the bulk crystal in our DFT code, with a search for lower electronic states (30 atoms): 18 s on 16 vCPUs (AMD EPYC).", "rev-vdW-DF2 single point of the bulk crystal in our DFT code, with a search for lower electronic states (30 atoms): 11 s on 16 vCPUs (AMD EPYC).", "RPBE single point of the bulk crystal in our DFT code, with a search for lower electronic states (30 atoms): 10 s on 16 vCPUs (AMD EPYC).", "HSE06-D3(BJ) single point of the bulk crystal in our DFT code, with a search for lower electronic states (30 atoms): 23 s on one H200.", "ωB97M-V single point of the bulk crystal in our DFT code, with a search for lower electronic states (30 atoms): 36 s on one H200."]}